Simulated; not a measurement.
{"property": "formation energy and charge levels of a defect in a 2D semiconductor or insulator", "host": "monolayer GaSe (GaSe type)", "formula": "GaSe", "defect": "an adatom of F", "symbol": "F_ad", "series": ["Adatoms on monolayer GaSe, with what is put in changing", "Monolayers with F as an adatom, with the host changing"], "method": "Plane-wave PAW DFT in our DFT code, on a free-standing monolayer that repeats only in its plane, with no symmetry and no vibrations. r²SCAN+rVV10 made 86 rough relaxations in a cell of 48 sites at one k-point, from different sites, remade bonds, random moves and net spins, and from the lowest neutral shapes among 120 relaxations in the learned potential PET-MAD and in another. r²SCAN+rVV10 relaxed the lowest few at each charge in the main cell of 144 sites at Γ, and HSE06, which has no dispersion here, relaxed the lowest few of those, and each charge's shape at the next. r²SCAN+rVV10 also tried HSE06's lowest. rev-vdW-DF2 relaxed only r²SCAN+rVV10's lowest, or failing that HSE06's. Each of these three functionals has its own lattice, which is held. Forces were brought under 0.025 eV/Å. The charges from −2 to +2 were tried. The screened hybrid is a single point on HSE06's structure. It is r²SCAN with a share of exact exchange that follows the sheet's calculated screening, from 13% at short range to 100% at long range. Spin–orbit coupling is only in the values that name it, which are single points with any moment along the normal. Each listed charge's lowest state in the main cell was tested by our DFT code's search for lower electronic states. A charged cell is corrected to a lone defect by our own form of the dielectric-slab correction (after Komsa and others, Phys. Rev. X 4, 031044), with r²SCAN+rVV10's static polarisabilities and the far atoms' potentials.", "lab_check_and_known_error": "This kind missed its lab check for levels, sites and ionisation energies, and passed it for the type of doping. The levels were measured by tunnelling in Mo and W dichalcogenides on substrates, while these sheets are free, and are themselves uncertain by 0.1 to 0.35 eV. With spin–orbit shifts added, HSE06's one-electron levels missed 21 measured depths by 0.30 eV on average (14% of the gap, against a mark of 10%), mostly by being shallower, and ordered 87% of clearly different pairs rightly. Its charge transition levels missed 12 by 0.29 eV (15%), the screened hybrid's by 0.27 (14%), and both ordered only 55% rightly. HSE06 had the measured type of doping in 24 of 26 cases, and the site, shape or spin in 10 of 14, some of them measured on thicker crystals, and two hosts' ionisation energies missed by 3% on average. Before doubtful measurements were set aside those were 25 of 29, 10 of 15 and, for three hosts, 6%. No formation energy was checked against a measurement. In r²SCAN+rVV10, and mostly in Mo and W dichalcogenides, a cell about twice as large moved formation energies and levels by 0.02 eV on average (under 1% of the mean energy or gap), though a shallow carrier's can move by 0.2. In that functional VASP repeated 49 formation energies to 0.02 eV on average (0.7% of their mean size), and 99 levels to under 0.01 eV (0.3% of the gap). In 59 cases from across this kind, a search with three times the starts found an HSE06 state that was over 0.1 eV lower (4% of a typical gap) at 10 of 195 charges, by up to 0.85 eV, though at none in a Mo or W dichalcogenide.", "definitions": "A defect counts as named while its guests stay near their sites and no other atom leaves its own by most of a bond. Other defects of the same atoms, such as swaps, weren't searched in full. Charge transition levels are thermodynamic, between the lowest shapes and spins found at each charge, and include the weakly screened energy of charging a sheet in vacuum. Of the band gaps, only the screened hybrid's and G₀W₀'s have that energy too, so a level just beyond another method's edge (a negative depth) can be inside a free sheet's gap. The screened hybrid's depths can be a few tenths of an eV too large, as its gap is mostly wider than G₀W₀'s and lacks spin–orbit coupling. A substrate or a dielectric would narrow the gap, and make donors and acceptors shallower. A carrier spreads over the cell if its mean weight on the outer half of the atoms is over 60% of that on all. A charge that is only such a carrier isn't counted, and a method that doesn't hold a charge has no value for its levels. A defect that is positive at mid-gap acts as a donor, and one that is negative as an acceptor, while a neutral one may still be a deep trap. There two charges are given where a level lies within 0.1 eV, and a neutral defect's spread carrier counts as given up. The screening length is 2π times the in-plane polarisability. One-electron levels are Kohn–Sham eigenvalues above that method's valence band, aligned by the far atoms with no charge correction. They're among the ten bands on either side of the last filled one, less those that spread over the cell. Without spin or spin–orbit coupling each holds two electrons. HSE06's solid reservoirs have r²SCAN+rVV10's cells, which are scaled to its own minimum unless they hold layers, chains or molecules. In a limit that is rich in one of the host's elements, the monolayer sets the other's, and no further compound is considered. A method in which the monolayer is unstable against its elements has no such limits. Heights count from the bent sheet, and nearest atoms are in Å from the defect's middle, with z along the normal. Moments are Hirshfeld's. A small v is a vacancy.", "notes": ["In HSE06 and r²SCAN+rVV10 neutral F_ad is metastable, since the same atoms are lower as another defect, which is described at the end. No barrier between them was calculated, and no other neutral value is of that form.", "F_ad(-1) is counted, in r²SCAN+rVV10 and the runs that start from it, with another shape. There: One F lies 1.42 Å beyond the sheet's outer plane of atoms, in line with a site of Ga along the normal, with 1 Ga at 1.85 Å. The sheet bends by 0.2 Å across the cell.", "F_ad(-1) ended with another shape in rev-vdW-DF2 than it started with.", "At the charge +2, r²SCAN+rVV10 didn't hold a further hole at the defect.", "At the charge -2, r²SCAN+rVV10 didn't hold a further electron at the defect."], "host_values": {"lattice_constants_Å": {"HSE06": [3.776], "r²SCAN+rVV10": [3.751], "rev-vdW-DF2": [3.793]}, "bonds_in_HSE06_Å": {"Ga–Ga": [2.46], "Ga–Se": [2.47]}, "band_gap_eV": {"HSE06": 2.85, "screened hybrid": 3.74, "r²SCAN+rVV10": 2.59, "rev-vdW-DF2": 1.86, "r²SCAN+rVV10 with spin–orbit coupling": 2.57, "G₀W₀ from r²SCAN, on HSE06's structure": 3.68}, "valence_band_from_the_vacuum_eV": {"HSE06": -6.31, "screened hybrid": -6.79, "r²SCAN+rVV10": -6.08, "rev-vdW-DF2": -6.02, "r²SCAN+rVV10 with spin–orbit coupling": -6.06}, "static_screening_length_in_r²SCAN+rVV10_Å": 37.5, "carriers_trapped_by_the_perfect_sheet": {"about": "In the same cells and methods, the sheet with no defect was searched for a pair of holes or of electrons that traps itself, from joined atoms and broken bonds, and in HSE06 for a single carrier, from a few distortions. A positive depth means that they are lower trapped than in the band, and a negative one that the state is metastable. No barrier to trapping was calculated, and none of this was checked against a measurement.", "states": [{"carriers": "two electrons", "structure_in_HSE06": "One Ga lies 0.44 Å inwards and 0.91 Å sideways from a site of Ga, with 2 Ga at 2.42 and 2.65 Å and 2 Se at 2.49 Å. From it, that site's other neighbours are 1 Se at 3.48 Å. One Ga lies 0.45 Å inwards and 0.92 Å sideways from a site of Ga, with 2 Ga at 2.42 and 2.65 Å and 2 Se at 2.48 and 2.50 Å. From it, that site's other neighbours are 1 Se at 3.50 Å. Those two sites are 4.51 Å apart.", "transition": "(0/-2)", "below_the_conduction_band_eV": {"HSE06": -0.55, "screened hybrid": -0.11, "r²SCAN+rVV10": -0.57}}, {"carriers": "a hole", "structure_in_HSE06": "No bond is made or broken. The largest moment is 0.08 μB, on Se.", "transition": "(+1/0)", "above_the_valence_band_eV": {"HSE06": -0.27, "screened hybrid": 0.17}}, {"carriers": "two holes", "structure_in_HSE06": "Of the host's atoms, these have drawn apart: Ga–Ga from 2.46 to 4.26 Å.", "transition": "(+2/0)", "above_the_valence_band_eV": {"HSE06": -0.57, "screened hybrid": -0.21, "r²SCAN+rVV10": -0.91}}]}, "formation_energy_eV_per_formula_unit": {"HSE06": -1.42, "r²SCAN+rVV10": -1.26, "rev-vdW-DF2": -1.06}}, "formation_energy_when_neutral_eV": {"caution": "Some of these results are doubtful; see the notes after them.", "from F₂ gas": {"HSE06": -1.43, "r²SCAN+rVV10": -1.51, "rev-vdW-DF2": -1.44}, "notes_on_the_results": {"caution": ["In HSE06 the neutral adatom has moved one of the sheet's atoms 1.6 Å off its site, so this isn't a plain adatom's value. At the charge 0 the same atoms were 0.3 eV lower as another defect, in HSE06, which isn't counted."]}}, "energy_released_as_the_free_neutral_atom_joins_the_sheet_eV": {"HSE06": 2.2, "r²SCAN+rVV10": 2.37, "rev-vdW-DF2": 2.62}, "charge_with_the_Fermi_level_at_mid_gap": {"HSE06": "0", "screened hybrid": "0", "r²SCAN+rVV10": "0 or -1", "rev-vdW-DF2": "0 or -1"}, "charges_stable_within_the_gap": {"HSE06": [1, 0, -1], "screened hybrid": [1, 0, -1]}, "charge_transition_levels": [{"transition": "(+1/0)", "caution": "Some of these results are doubtful; see the notes after them.", "from_the_vacuum_eV": {"HSE06": -5.37, "screened hybrid": -5.53, "r²SCAN+rVV10": -5.55, "rev-vdW-DF2": -5.56, "r²SCAN+rVV10 with spin–orbit coupling": -5.55}, "above_the_valence_band_eV": {"HSE06": 0.94, "screened hybrid": 1.26, "r²SCAN+rVV10": 0.53, "rev-vdW-DF2": 0.46, "r²SCAN+rVV10 with spin–orbit coupling": 0.51}, "below_the_conduction_band_eV": {"HSE06": 1.91, "screened hybrid": 2.47, "r²SCAN+rVV10": 2.06, "rev-vdW-DF2": 1.41, "r²SCAN+rVV10 with spin–orbit coupling": 2.06}, "notes_on_the_results": {"caution": ["In HSE06 the neutral adatom has moved one of the sheet's atoms 1.6 Å off its site, so this isn't a plain adatom's value. At the charge +1 the same atoms were 1.8 eV lower as another defect, in r²SCAN+rVV10's rough search, which isn't counted. At the charge 0 the same atoms were 0.3 eV lower as another defect, in HSE06, which isn't counted."]}}, {"transition": "(0/-1)", "caution": "Some of these results are doubtful; see the notes after them.", "from_the_vacuum_eV": {"HSE06": -4.7, "screened hybrid": -4.7, "r²SCAN+rVV10": -4.76, "rev-vdW-DF2": -4.99, "r²SCAN+rVV10 with spin–orbit coupling": -4.76}, "above_the_valence_band_eV": {"HSE06": 1.61, "screened hybrid": 2.09, "r²SCAN+rVV10": 1.32, "rev-vdW-DF2": 1.03, "r²SCAN+rVV10 with spin–orbit coupling": 1.3}, "below_the_conduction_band_eV": {"HSE06": 1.24, "screened hybrid": 1.64, "r²SCAN+rVV10": 1.27, "rev-vdW-DF2": 0.83, "r²SCAN+rVV10 with spin–orbit coupling": 1.27}, "notes_on_the_results": {"caution": ["In HSE06 the neutral adatom has moved one of the sheet's atoms 1.6 Å off its site, so this isn't a plain adatom's value. At the charge -1, r²SCAN+rVV10 has another shape or spin than HSE06, and rev-vdW-DF2 starts from that. At the charge 0 the same atoms were 0.3 eV lower as another defect, in HSE06, which isn't counted. At the charge -1 the same atoms were 1.2 eV lower as another defect, in r²SCAN+rVV10's rough search, which isn't counted."]}}], "agreement_of_the_methods": "HSE06, r²SCAN+rVV10 and rev-vdW-DF2 agree on the sign of the formation energy from the elements, and span 0.08 eV, or 5% of the largest. HSE06, screened hybrid, r²SCAN+rVV10 and rev-vdW-DF2 agree on its charge at mid-gap, though a level lies close to there. From the vacuum, the 4 functionals' (+1/0) levels span 0.19 eV, or 7% of HSE06's gap. From the vacuum, the 4 functionals' (0/-1) levels span 0.29 eV, or 10% of HSE06's gap.", "states": [{"charge": 1, "method": "HSE06", "net_spin_μB": 0, "structure": "One Ga lies 1.71 Å outwards from a site of Ga, with 1 F at 1.76 Å and 3 Se at 2.42 Å. From it, that site's other neighbours are 1 Ga at 4.98 Å. One F lies 2.32 Å beyond the sheet's outer plane of atoms, in line with a site of Ga along the normal, with 1 Ga at 1.76 Å.", "Bader_charges_e": ["Ga +1.42", "F -0.74"], "one_electron_levels_in_the_gap_eV": {"HSE06": ["2.49: empty, 53% on Ga, 47% on Se", "2.63: empty, 58% on Ga, 42% on Se"], "r²SCAN+rVV10 with spin–orbit coupling": ["1.87 (×2): empty", "2.29 (×2): empty"]}, "charge_correction_eV": 0.68, "nearest_atoms": ["Ga 0.00 0.00 2.91", "F 0.00 0.00 4.67", "Se 0.00 2.38 2.50", "Se 2.06 -1.19 2.50", "Se -2.06 -1.19 2.49", "Ga 0.00 0.00 -2.06", "Ga 1.87 -3.31 1.27", "Ga 3.80 0.04 1.27", "Ga -3.81 0.04 1.27", "Ga -1.94 3.28 1.27", "Ga 1.94 3.28 1.27", "Ga -1.87 -3.31 1.27"]}, {"charge": 0, "method": "HSE06", "net_spin_μB": 1, "structure": "One Ga lies 1.63 Å outwards from a site of Ga, with 1 F at 1.77 Å and 3 Se at 2.42 Å. From it, that site's other neighbours are 1 Ga at 4.11 Å. One F lies 2.25 Å beyond the sheet's outer plane of atoms, in line with a site of Ga along the normal, with 1 Ga at 1.77 Å.", "largest_moments_μB": ["Ga 0.48", "Se 0.13", "Se 0.13", "Se 0.13"], "Bader_charges_e": ["Ga +1.41", "F -0.75"], "one_electron_levels_in_the_gap_eV": {"HSE06": ["0.47: up, filled, 51% on Se, 49% on Ga", "2.04: down, empty, 54% on Ga, 46% on Se"], "r²SCAN+rVV10 with spin–orbit coupling": ["0.38: filled", "1.52: empty"]}, "nearest_atoms": ["Ga 0.00 0.00 2.90", "F 0.00 0.00 4.67", "Se 0.00 2.39 2.53", "Se 2.07 -1.20 2.54", "Se -2.07 -1.20 2.53", "Ga 0.00 0.00 -1.22", "Ga -1.91 3.27 1.25", "Ga 1.87 -3.29 1.25", "Ga 3.78 0.02 1.25", "Ga 1.91 3.27 1.25", "Ga -1.87 -3.29 1.25", "Ga -3.79 0.02 1.25"]}, {"charge": -1, "method": "HSE06", "net_spin_μB": 0, "structure": "One Ga lies 1.54 Å outwards from a site of Ga, with 1 F at 1.79 Å and 3 Se at 2.43 Å. From it, that site's other neighbours are 1 Ga at 3.53 Å. One F lies 2.18 Å beyond the sheet's outer plane of atoms, in line with a site of Ga along the normal, with 1 Ga at 1.79 Å.", "Bader_charges_e": ["Ga +1.39", "F -0.77"], "one_electron_levels_in_the_gap_eV": {"HSE06": ["0.06 (×2): filled, 64% on Se, 36% on Ga", "0.65: filled, 55% on Se, 44% on Ga"], "r²SCAN+rVV10 with spin–orbit coupling": ["0.09 (×4): filled", "0.53 (×2): filled"]}, "charge_correction_eV": 0.81, "nearest_atoms": ["Ga 0.00 0.00 2.85", "F 0.00 0.00 4.64", "Ga 0.00 0.00 -0.68", "Se -2.09 -1.21 2.60", "Se 0.00 2.41 2.60", "Se 2.09 -1.21 2.60", "Ga -1.88 3.25 1.23", "Ga 1.87 -3.25 1.23", "Ga 3.75 0.00 1.23", "Ga 1.88 3.25 1.23", "Ga -1.87 -3.25 1.23", "Ga -3.75 0.00 1.23"], "next_states_found": [{"higher_by_eV": {"HSE06": 0.02}, "net_spin_μB": 0, "structure": "One F lies 1.48 Å beyond the sheet's outer plane of atoms, in line with a site of Ga along the normal, with 1 Ga at 1.84 Å. The sheet bends by 0.2 Å across the cell."}]}], "lowest_neutral_shapes_of_the_search": [{"method": "r²SCAN+rVV10, roughly, in the small cell", "above_the_lowest_eV": 0.0, "net_spin_μB": 1, "structure": "One Ga lies 1.59 Å outwards from a site of Ga, with 1 F at 1.77 Å and 3 Se at 2.41 Å. From it, that site's other neighbours are 1 Ga at 3.99 Å. One F lies 2.20 Å beyond the sheet's outer plane of atoms, in line with a site of Ga along the normal, with 1 Ga at 1.77 Å."}, {"method": "r²SCAN+rVV10, roughly, in the small cell", "above_the_lowest_eV": 0.88, "net_spin_μB": 1, "structure": "One F lies 1.58 Å beyond the sheet's outer plane of atoms, leaning from its nearest atom, with 1 Se at 2.02 Å."}, {"method": "r²SCAN+rVV10, roughly, in the small cell", "above_the_lowest_eV": 0.89, "net_spin_μB": 1, "structure": "One F lies 0.46 Å beyond the sheet's outer plane of atoms, leaning from its nearest atom, with 1 Ga at 1.83 Å. Of the host's atoms, these have drawn apart: Ga–Se from 2.46 to 3.63 Å."}], "the_same_neutral_atoms_as_another_defect": {"lower_by_eV": {"HSE06": 0.33, "r²SCAN+rVV10": 0.6}, "method": "HSE06", "net_spin_μB": 1, "structure": "One F lies in the sheet's middle plane, bridging two atoms, with 2 Ga at 2.05 and 2.07 Å."}, "run_times": ["r²SCAN+rVV10 single point in our DFT code (48 atoms): 17 s on 4 vCPUs (AMD EPYC).", "r²SCAN+rVV10 rough relaxations of the search, up to eight in turn, in our DFT code, 16 runs (49 atoms): 115 to 6,883 s each on 4 vCPUs (AMD EPYC, Intel Xeon).", "relaxations with a learned potential, and not DFT (49 atoms): 13 s on one shared H100.", "relaxations with the learned potential PET-MAD, and not DFT (49 atoms): 173 s on 16 vCPUs (AMD EPYC).", "r²SCAN+rVV10 single point in our DFT code, 5 runs (144 to 145 atoms): 75 to 215 s each on 16 vCPUs (AMD EPYC).", "r²SCAN+rVV10 relaxation in our DFT code, 9 runs (145 atoms): 131 to 1,397 s each on 16 vCPUs (AMD EPYC, Intel Xeon).", "HSE06 single point in our DFT code (144 atoms): 18 s on one H200.", "HSE06 relaxation in our DFT code, 5 runs (145 atoms): 356 to 2,157 s each on 16 vCPUs (AMD EPYC, Intel Xeon).", "r²SCAN+rVV10 search for a lower electronic state in our DFT code, 3 runs (145 atoms): 491 to 623 s each on 16 vCPUs (AMD EPYC, Intel Xeon).", "HSE06 search for a lower electronic state in our DFT code, 4 runs (145 atoms): 56 to 70 s each on one H200.", "HSE06 relaxation in our DFT code, 4 runs (145 atoms): 21 to 31 s each on one H200.", "screened hybrid single point in our DFT code (144 atoms): 58 s on one H200.", "screened hybrid single point with a search for a lower electronic state in our DFT code, 3 runs (145 atoms): 74 to 180 s each on one H200.", "rev-vdW-DF2 single point in our DFT code (144 atoms): 75 s on 16 vCPUs (AMD EPYC).", "rev-vdW-DF2 relaxation with a search for a lower electronic state in our DFT code, 3 runs (145 atoms): 212 to 349 s each on 16 vCPUs (AMD EPYC, Intel Xeon).", "r²SCAN+rVV10 spin–orbit single point in our DFT code (144 atoms): 21 s on one H200.", "r²SCAN+rVV10 spin–orbit single point with a search for a lower electronic state in our DFT code, 3 runs (145 atoms): 17 to 51 s each on one H200.", "HSE06 search for a lower electronic state in our DFT code, in which at least one calculation stopped for want of memory (145 atoms): 2,984 s on 16 vCPUs (Intel Xeon).", "HSE06 search for a lower electronic state in our DFT code (145 atoms): 80 s on one H100.", "r²SCAN+rVV10 search for a lower electronic state in our DFT code, in which at least one calculation stopped for want of memory, 2 runs (145 atoms): 317 to 464 s each on 16 vCPUs (AMD EPYC, Intel Xeon).", "r²SCAN+rVV10 search for a lower electronic state in our DFT code (145 atoms): 16 s on one H200.", "r²SCAN+rVV10 search for a lower electronic state in our DFT code (145 atoms): 18 s on one H100."]}